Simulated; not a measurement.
{"formula": "CsUTaO6", "space_group": "Imma", "property": "band gap", "method": {"name": "HSE06, without phonons or spin–orbit coupling, but for the values that name the coupling", "program": "dft", "known_error": "In our three tests on gaps that end in an empty f level, HSE06 without spin–orbit coupling lay 0 to 1.1 eV above the measured optical gap."}, "notes": ["The change that spin–orbit coupling makes to the gap is from HSE06 made self-consistent with it.", "Coordinates of k are in the reciprocal axes of the conventional cell."], "structure": {"cell": {"a": 7.454, "b": 7.857, "c": 10.76}, "sites": [["Cs", "4e", 0, 0.25, 0.6132], ["U", "4a", 0, 0, 0], ["Ta", "4c", 0.25, 0.25, 0.25], ["O", "4e", 0, 0.25, 0.3044], ["O", "4e", 0, 0.25, 0.9264], ["O", "16j", 0.1949, 0.0695, 0.1254]], "relaxed_in": "r²SCAN", "starting_structure": "a calculated one from the Alexandria database"}, "values": {"band_gap_eV": 3.58, "gap_type": "indirect, but nearly direct", "valence_top_at": "zone-boundary point k = (0, 0.5, 0.5)", "conduction_bottom_at": "zone-boundary point k = (0, 0, 1)", "least_direct_gap_eV": 3.6, "least_direct_gap_at": "zone-boundary point k = (0, 0, 1)", "band_gap_with_spin_orbit_eV": 3.17, "gap_type_with_spin_orbit": "indirect", "least_direct_gap_with_spin_orbit_eV": 3.21}, "ground_state": {"method": "r²SCAN", "program": "dft", "energy_above_hull_meV_per_atom": 0, "band_gap_eV": 2.03, "band_gap_with_spin_orbit_eV": 1.71, "magnetic_order": "none"}, "run_times": {"this_property": ["HSE06 single point with band energies, 2 runs (18 atoms): 52 s (16 k-points, bands at 2 k-points) and 1.7 min (3×3×3 k-mesh, bands at 6 k-points) on 16 vCPUs (Intel Xeon).", "HSE06+SOC single point with band energies (18 atoms, 16 k-points, bands at 2 k-points): 2.3 min on 32 vCPUs (Intel Xeon).", "Together these used 1.9 vCPU-hours."]}}